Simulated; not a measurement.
{"formula": "CrCo5Al4", "space_group": "P4/mmm", "property": "electric field gradients and quadrupole couplings", "method": {"name": "r²SCAN", "program": "dft", "known_error": "In our tests on 74 crystals, none a known magnet or with a U, 83 quadrupole couplings lay typically 10% from the measured ones, but small ones can be far off, and in four salts with nearly degenerate d orbitals Fe's Mössbauer splittings were mostly 1.6 to 3 times too large."}, "notes": ["The gradients are for atoms at rest. Vzz is the tensor's principal value of largest size. A coupling is the size of eQVzz/h, for the isotope's tabulated quadrupole moment Q (Stone, IAEA, INDC(NDS)-0833, 2021). A site's number counts its element's sites in the structure's order.", "The gradients are those of the magnetic state, whose order, uneven filling of the orbitals or slight distortion can give a site a gradient or an asymmetry that the structure's symmetry forbids. Where it makes a site's atoms differ, the largest is given. An NQR line leaves out the hyperfine field of that order, which would split it.", "The remaining notes are on the crystal's structure and ground state.", "r²SCAN puts the magnetic metals Cr, Fe and Co too low in energy beside many of their compounds, so one that has been made can seem unstable, most of all where that element is among its competing phases.", "r²SCAN can give a metal moments that are too large, or that the real one lacks, and can choose the wrong order."], "caution": "Some of these results are doubtful; see the notes after them.", "structure": {"cell": {"a": 2.824, "c": 14.262}, "sites": [["Cr", "1a", 0, 0, 0], ["Co", "1d", 0.5, 0.5, 0.5], ["Co", "2h", 0.5, 0.5, 0.0985], ["Co", "2h", 0.5, 0.5, 0.3016], ["Al", "2g", 0, 0, 0.1995], ["Al", "2g", 0, 0, 0.4003]], "relaxed_in": "r²SCAN", "starting_structure": "a calculated one from the Alexandria database"}, "values": {"sites": {"Cr": {"Vzz_1e21_V_per_m2": -1.57, "asymmetry": 0.0, "isotope": "53Cr", "quadrupole_coupling_size_MHz": 5.69, "highest_NQR_line_MHz": 2.84}, "Co1": {"Vzz_1e21_V_per_m2": -0.62, "asymmetry": 0.0, "isotope": "59Co", "quadrupole_coupling_size_MHz": 6.3, "highest_NQR_line_MHz": 1.35}, "Co2": {"Vzz_1e21_V_per_m2": 1.03, "asymmetry": 0.0, "isotope": "59Co", "quadrupole_coupling_size_MHz": 10.5, "highest_NQR_line_MHz": 2.25}, "Co3": {"Vzz_1e21_V_per_m2": -0.88, "asymmetry": 0.0, "isotope": "59Co", "quadrupole_coupling_size_MHz": 8.93, "highest_NQR_line_MHz": 1.91}, "Al1": {"Vzz_1e21_V_per_m2": -0.39, "asymmetry": 0.0, "Vzz_axis": "along c", "isotope": "27Al", "quadrupole_coupling_size_MHz": 1.38, "highest_NQR_line_MHz": 0.413}, "Al2": {"Vzz_1e21_V_per_m2": 0.06, "asymmetry": 0.0, "Vzz_axis": "along c", "isotope": "27Al", "quadrupole_coupling_size_MHz": 0.205, "highest_NQR_line_MHz": 0.061}}}, "ground_state": {"method": "r²SCAN", "program": "dft", "energy_above_hull_meV_per_atom": 43, "magnetic_order": "ferromagnetic", "kind_of_order_is_decided_in_this_method": false}, "notes_on_the_results": {"notes": ["By Löwdin's projections, Al1's p orbital along the axis of Vzz holds 0.88 electrons, and the two across it 0.81 each on average; Al2's p orbital along the axis of Vzz holds 0.80 electrons, and the two across it 0.80 each on average. These counts move charge from anions to cations, so they compare only between sites with like neighbours, and to about 0.03 electron. In our tests an imbalance of under 0.2 electron followed the gradient poorly.", "At Cr, Co1, Co2 and Co3, a coarser mesh of k-points may change the gradient by up to a quarter, or by 0.04 × 10²¹ V/m² where it is small.", "The remaining notes are on the crystal's structure and ground state.", "The magnetic order is undecided, since the lowest states are too close to rank with confidence."]}, "run_times": {"this_property": ["r²SCAN single point with electric field gradients, 2 runs (10 atoms, spin-polarised): 53 s (1,536 k-points) and 95 s (3,528 k-points) on 16 vCPUs (AMD EPYC).", "r²SCAN single point (10 atoms, 784 k-points, spin-polarised): 2.6 min on 4 vCPUs (AMD EPYC).", "Together these used 50 vCPU-minutes."]}}